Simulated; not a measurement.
{"material": "amorphous Sm₀.₉Ti₀.₁O₁.₅₅ on Si", "family": "amorphous insulators on silicon, germanium and other cubic channels", "design": {"channel": "Si", "host": "Sm", "guest": "Ti", "share": 0.1, "nitrogen": 0}, "what": "one periodic stack of amorphous Sm₀.₉Ti₀.₁O₁.₅₅ and Si(001), with two interfaces", "formula": "Sm36Ti4O78Si88", "method": "A stack is periodic, with two abrupt interfaces on Si(001), and has no native oxide, interlayer, hydrogen or fixed charge. The insulator has just enough extra anions to take the electrons of the faces' cut bonds. The insulator was melted and quenched between the faces by the learned potential PET-MAD, with every mass set to 25 u, under restraints that keep the channel whole, its back bonds free of anions, the anions apart and the film unpolarised. Then r²SCAN relaxed it for up to about eight steps at one k-point, with the channel's inner planes held, and lined up the two sides by the potentials at their atoms. The insulator's edges are medians over 6 cells of the glass alone, which PET-MAD quenched and r²SCAN relaxed. They are from PBE0 with 1/ε∞ of exact exchange, in one snapshot of PET-MAD's zero-point and 300 K vibrations. The channel's edges are HSE06's at r²SCAN's lattice, with the valence edge raised as spin–orbit coupling raises r²SCAN's. The code is our DFT code, but for the channel's lattice and spin–orbit shift and the glass's ε∞, which are VASP's.", "check_against_measurements": {"summary": "This method failed its check, against internal photoemission from one group on 12 channels and photoemission from seven groups on silicon. Between channels, a change in the insulator's conduction edge over the channel's valence edge was 0.68 eV off (root mean square), where 0.5 was allowed and predicting no change gives 0.70. A change of insulator was 0.69 eV off for electrons, against 0.64, and 0.87 for holes, against 0.92. Without silica, both were about twice as far off as predicting no change. Against internal photoemission, the conduction edges of insulators other than silica lay 0.5 eV too low on silicon, on average, and 0.5 eV too high on germanium. Barriers for holes were 0.7 eV too high on average, and Al₂O₃'s and HfO₂'s on silicon 0.9 to 2.3 eV too high. Nine of the alloy channels weren't compared, SiGe among them. The channel's gap, which the barrier for electrons subtracts, is unchecked, as are the density, the permittivity and the bonds.", "properties": {}}, "known_limit": "Where our DFT code holds a lanthanide's 4f shell in the core, it uses pslibrary's PAW files with an added f projector. That projector was set by agreement with VASP, so a repeat in VASP isn't wholly independent.", "caveats": ["The potential feels no long-range field, and it sets where the ions near the interface end up, and so the interface's dipole. Melting eight pairs again in r²SCAN moved their mean barriers by up to 0.7 eV, and the standard errors leave that out.", "A stack has a gap if r²SCAN gives it over 0.3 eV at its one k-point. The others are averaged in, and the mean is unsound if they are the majority.", "The learned potential treated Sm as Y. DFT has Sm with its 4f shell in the core, so the edges leave out any 4f levels.", "By our own rule, a cell is partly crystallised if its cations' strongest Bragg peak is over half a perfect crystal's. Glassy ones have 0.15 to 0.4 of it, and some lie between.", "The hybrid's gaps of these glasses can miss those of real films by about 2 eV either way. Silica's is 9.9 eV against a measured 8.9 (Afanas'ev and Stesmans, 2000)."], "this_stack": {"electron_barrier_ev": 1.52, "hole_barrier_ev": 2.771, "r2scan_gap_at_one_k_point_ev": 0.83}, "mean_of_all_stacks": {"electron_barrier_ev": 1.658, "hole_barrier_ev": 2.634, "percent_with_a_gap": 100.0}, "partly_crystallised": false, "strongest_bragg_peak_of_the_cations": 0.444, "mean_atom_of_the_channel_faces": {"bonds_to_insulator_anions": 1.938, "bonds_to_insulator_cations": 0.0, "bonds_along_the_face": 0.125, "share_with_under_four_bonds": 0.0}, "largest_force_left_ev_angstrom": 0.636, "quench_ps": 13.8, "structure_from_learned_potential": {"lattice_angstrom": [[10.88, 0.0, 0.0], [0.0, 10.88, 0.0], [0.0, 0.0, 30.356]], "sites_fractional": [["Si", 0.043, 0.0577, 0.4478], ["Si", 0.1949, 0.2259, 0.4484], ["Si", 0.0196, 0.521, 0.44], ["Si", 0.241, 0.7231, 0.4445], ["Si", 0.517, 0.0236, 0.4514], ["Si", 0.7352, 0.2248, 0.4489], ["Si", 0.52, 0.5245, 0.4504], ["Si", 0.7388, 0.7277, 0.4559], ["Si", 0.124, 0.3737, 0.3984], ["Si", 0.3703, 0.1341, 0.4084], ["Si", 0.1304, 0.8843, 0.408], ["Si", 0.3829, 0.6219, 0.3998], ["Si", 0.6272, 0.3762, 0.4064], ["Si", 0.8779, 0.1241, 0.402], ["Si", 0.6292, 0.8761, 0.4083], ["Si", 0.8711, 0.6327, 0.4021], ["Si", 0.9961, 0.2501, 0.3562], ["Si", 0.2543, 0.0039, 0.3606], ["Si", 0.003, 0.759, 0.3601], ["Si", 0.2534, 0.4998, 0.3566], ["Si", 0.4982, 0.2537, 0.3608], ["Si", 0.7509, 0.9961, 0.3594], ["Si", 0.5053, 0.7561, 0.3591], ["Si", 0.7499, 0.4993, 0.3592], ["Si", 0.125, 0.125, 0.3136], ["Si", 0.375, 0.375, 0.3136], ["Si", 0.125, 0.625, 0.3136], ["Si", 0.375, 0.875, 0.3136], ["Si", 0.625, 0.125, 0.3136], ["Si", 0.875, 0.375, 0.3136], ["Si", 0.625, 0.625, 0.3136], ["Si", 0.875, 0.875, 0.3136], ["Si", 0.0, 0.0, 0.2688], ["Si", 0.25, 0.25, 0.2688], ["Si", 0.0, 0.5, 0.2688], ["Si", 0.25, 0.75, 0.2688], ["Si", 0.5, 0.0, 0.2688], ["Si", 0.75, 0.25, 0.2688], ["Si", 0.5, 0.5, 0.2688], ["Si", 0.75, 0.75, 0.2688], ["Si", 0.125, 0.375, 0.224], ["Si", 0.375, 0.125, 0.224], ["Si", 0.125, 0.875, 0.224], ["Si", 0.375, 0.625, 0.224], ["Si", 0.625, 0.375, 0.224], ["Si", 0.875, 0.125, 0.224], ["Si", 0.625, 0.875, 0.224], ["Si", 0.875, 0.625, 0.224], ["Si", 0.0, 0.25, 0.1792], ["Si", 0.25, 0.0, 0.1792], ["Si", 0.0, 0.75, 0.1792], ["Si", 0.25, 0.5, 0.1792], ["Si", 0.5, 0.25, 0.1792], ["Si", 0.75, 0.0, 0.1792], ["Si", 0.5, 0.75, 0.1792], ["Si", 0.75, 0.5, 0.1792], ["Si", 0.125, 0.125, 0.1344], ["Si", 0.375, 0.375, 0.1344], ["Si", 0.125, 0.625, 0.1344], ["Si", 0.375, 0.875, 0.1344], ["Si", 0.625, 0.125, 0.1344], ["Si", 0.875, 0.375, 0.1344], ["Si", 0.625, 0.625, 0.1344], ["Si", 0.875, 0.875, 0.1344], ["Si", 0.0086, 0.9931, 0.0888], ["Si", 0.2561, 0.2446, 0.0916], ["Si", 0.9982, 0.502, 0.0884], ["Si", 0.2536, 0.748, 0.0854], ["Si", 0.504, 0.9966, 0.087], ["Si", 0.7518, 0.2485, 0.0882], ["Si", 0.5028, 0.4984, 0.0888], ["Si", 0.7489, 0.7533, 0.0869], ["Si", 0.1318, 0.3719, 0.0486], ["Si", 0.3709, 0.1172, 0.0457], ["Si", 0.1322, 0.8747, 0.0376], ["Si", 0.3826, 0.6196, 0.0403], ["Si", 0.6292, 0.3768, 0.0426], ["Si", 0.8826, 0.1187, 0.046], ["Si", 0.635, 0.8826, 0.0365], ["Si", 0.8736, 0.6264, 0.0413], ["Si", 0.0238, 0.2326, 0.0055], ["Si", 0.2064, 0.0064, 0.9781], ["Si", 0.9812, 0.7645, 0.9942], ["Si", 0.2704, 0.4631, 0.0001], ["Si", 0.4849, 0.2579, 0.0036], ["Si", 0.795, 0.992, 0.9907], ["Si", 0.5297, 0.7287, 0.995], ["Si", 0.733, 0.5188, 0.9941], ["Sm", 0.1945, 0.0486, 0.8102], ["Sm", 0.0132, 0.6611, 0.5298], ["O", 0.0288, 0.9999, 0.8544], ["Sm", 0.0532, 0.0099, 0.5672], ["O", 0.3517, 0.7005, 0.5825], ["O", 0.1681, 0.2603, 0.8829], ["O", 0.7093, 0.061, 0.6706], ["O", 0.967, 0.2966, 0.9616], ["Ti", 0.8982, 0.9588, 0.658], ["Ti", 0.3787, 0.5592, 0.7239], ["O", 0.2958, 0.0202, 0.7441], ["O", 0.4459, 0.4789, 0.4922], ["O", 0.8805, 0.3903, 0.5841], ["O", 0.8099, 0.2673, 0.4907], ["O", 0.1541, 0.9389, 0.9323], ["O", 0.9175, 0.6858, 0.588], ["Sm", 0.3801, 0.9111, 0.9058], ["O", 0.4573, 0.9658, 0.4942], ["O", 0.2535, 0.0184, 0.5819], ["O", 0.2833, 0.7421, 0.887], ["Sm", 0.3501, 0.2378, 0.7363], ["O", 0.8944, 0.2691, 0.8798], ["O", 0.433, 0.5491, 0.6669], ["Sm", 0.8232, 0.5411, 0.6285], ["Sm", 0.7558, 0.7483, 0.7215], ["O", 0.0644, 0.919, 0.645], ["O", 0.8174, 0.5607, 0.7067], ["O", 0.6469, 0.2473, 0.8593], ["O", 0.7067, 0.387, 0.6532], ["O", 0.1186, 0.6717, 0.6856], ["Sm", 0.5243, 0.427, 0.8289], ["O", 0.8182, 0.8097, 0.6543], ["Sm", 0.5095, 0.3583, 0.6342], ["O", 0.4723, 0.7668, 0.9473], ["Ti", 0.5834, 0.0497, 0.6304], ["Sm", 0.7299, 0.2631, 0.9256], ["O", 0.0204, 0.6917, 0.949], ["O", 0.3371, 0.3841, 0.5966], ["O", 0.986, 0.4167, 0.7821], ["O", 0.0019, 0.3843, 0.6734], ["O", 0.8301, 0.94, 0.7287], ["Sm", 0.5473, 0.0953, 0.8244], ["O", 0.1218, 0.6293, 0.4543], ["O", 0.0064, 0.0582, 0.4995], ["O", 0.1751, 0.234, 0.7804], ["O", 0.049, 0.0035, 0.759], ["Sm", 0.8878, 0.5944, 0.8143], ["O", 0.4468, 0.064, 0.6641], ["Sm", 0.1563, 0.397, 0.8261], ["O", 0.7339, 0.7501, 0.7948], ["Sm", 0.0277, 0.5307, 0.7213], ["O", 0.5077, 0.5223, 0.7593], ["O", 0.9819, 0.7122, 0.7644], ["O", 0.5289, 0.6272, 0.8596], ["O", 0.7877, 0.2409, 0.7396], ["Sm", 0.2468, 0.0336, 0.6515], ["O", 0.6285, 0.6206, 0.9784], ["O", 0.7892, 0.4639, 0.9479], ["Sm", 0.0806, 0.7985, 0.8844], ["Sm", 0.021, 0.1391, 0.9072], ["Sm", 0.0365, 0.2189, 0.7242], ["O", 0.3392, 0.7228, 0.7456], ["O", 0.7904, 0.0744, 0.9457], ["Sm", 0.3851, 0.5781, 0.9116], ["O", 0.8856, 0.8748, 0.9778], ["O", 0.1167, 0.1317, 0.9786], ["O", 0.3141, 0.8426, 0.6625], ["O", 0.6138, 0.1923, 0.6029], ["O", 0.8897, 0.7677, 0.8589], ["O", 0.1336, 0.5412, 0.5725], ["O", 0.194, 0.8351, 0.8117], ["O", 0.3107, 0.5246, 0.8328], ["O", 0.5711, 0.9027, 0.5979], ["O", 0.304, 0.7352, 0.4915], ["Sm", 0.354, 0.2317, 0.9129], ["O", 0.124, 0.8202, 0.5514], ["Sm", 0.8249, 0.2347, 0.627], ["O", 0.3699, 0.3526, 0.9851], ["O", 0.6269, 0.6273, 0.4623], ["Sm", 0.9746, 0.3097, 0.5261], ["Sm", 0.3411, 0.874, 0.5426], ["O", 0.2137, 0.5031, 0.952], ["Sm", 0.1438, 0.3495, 0.6223], ["O", 0.807, 0.7612, 0.5018], ["Sm", 0.9047, 0.9144, 0.801], ["Sm", 0.3605, 0.7107, 0.8189], ["Sm", 0.6732, 0.415, 0.7263], ["Sm", 0.1642, 0.7349, 0.6215], ["O", 0.174, 0.2892, 0.4957], ["O", 0.0297, 0.5359, 0.8652], ["O", 0.3647, 0.0803, 0.863], ["Sm", 0.4974, 0.7198, 0.6339], ["O", 0.8594, 0.996, 0.5988], ["O", 0.5754, 0.775, 0.6969], ["O", 0.5028, 0.3179, 0.7012], ["O", 0.0448, 0.2083, 0.586], ["O", 0.5445, 0.2151, 0.9566], ["Ti", 0.7303, 0.0767, 0.7362], ["Sm", 0.6679, 0.765, 0.8605], ["Sm", 0.1471, 0.8215, 0.7381], ["O", 0.7666, 0.0694, 0.8015], ["O", 0.7276, 0.4514, 0.8032], ["Sm", 0.7585, 0.8074, 0.5807], ["O", 0.9704, 0.4869, 0.4886], ["O", 0.6602, 0.6409, 0.603], ["Sm", 0.3205, 0.524, 0.5468], ["O", 0.3394, 0.0499, 0.9576], ["O", 0.6262, 0.1252, 0.4602], ["O", 0.2502, 0.4555, 0.7335], ["O", 0.4565, 0.2576, 0.7968], ["O", 0.5214, 0.8921, 0.8505], ["Sm", 0.0047, 0.4872, 0.932], ["O", 0.4442, 0.3964, 0.8946], ["Sm", 0.444, 0.9069, 0.7186], ["O", 0.9389, 0.1232, 0.6733], ["O", 0.2031, 0.2189, 0.6789], ["O", 0.5718, 0.0427, 0.7513], ["Sm", 0.815, 0.2741, 0.8158]]}, "structure_after_r2scan": {"lattice_angstrom": [[10.88, 0.0, 0.0], [0.0, 10.88, 0.0], [0.0, 0.0, 30.356]], "sites_fractional": [["Si", 0.0487, 0.0649, 0.4448], ["Si", 0.2034, 0.2303, 0.4477], ["Si", 0.0175, 0.5107, 0.4347], ["Si", 0.2363, 0.7113, 0.4452], ["Si", 0.5156, 0.0171, 0.4497], ["Si", 0.7302, 0.2186, 0.4507], ["Si", 0.5178, 0.5173, 0.4494], ["Si", 0.7272, 0.7254, 0.4508], ["Si", 0.1273, 0.3675, 0.3956], ["Si", 0.3718, 0.1321, 0.4083], ["Si", 0.1311, 0.8812, 0.4099], ["Si", 0.3806, 0.6183, 0.3999], ["Si", 0.628, 0.3713, 0.4071], ["Si", 0.8766, 0.1247, 0.4023], ["Si", 0.6248, 0.8741, 0.4057], ["Si", 0.87, 0.6308, 0.4006], ["Si", 0.9934, 0.2475, 0.3553], ["Si", 0.253, 0.0022, 0.3608], ["Si", 0.0033, 0.759, 0.3601], ["Si", 0.2531, 0.4993, 0.3556], ["Si", 0.4985, 0.2522, 0.3606], ["Si", 0.7509, 0.9961, 0.3589], ["Si", 0.5018, 0.7524, 0.3582], ["Si", 0.7474, 0.4963, 0.3588], ["Si", 0.125, 0.125, 0.3136], ["Si", 0.375, 0.375, 0.3136], ["Si", 0.125, 0.625, 0.3136], ["Si", 0.375, 0.875, 0.3136], ["Si", 0.625, 0.125, 0.3136], ["Si", 0.875, 0.375, 0.3136], ["Si", 0.625, 0.625, 0.3136], ["Si", 0.875, 0.875, 0.3136], ["Si", 0.0, 0.0, 0.2688], ["Si", 0.25, 0.25, 0.2688], ["Si", 0.0, 0.5, 0.2688], ["Si", 0.25, 0.75, 0.2688], ["Si", 0.5, 0.0, 0.2688], ["Si", 0.75, 0.25, 0.2688], ["Si", 0.5, 0.5, 0.2688], ["Si", 0.75, 0.75, 0.2688], ["Si", 0.125, 0.375, 0.224], ["Si", 0.375, 0.125, 0.224], ["Si", 0.125, 0.875, 0.224], ["Si", 0.375, 0.625, 0.224], ["Si", 0.625, 0.375, 0.224], ["Si", 0.875, 0.125, 0.224], ["Si", 0.625, 0.875, 0.224], ["Si", 0.875, 0.625, 0.224], ["Si", 0.0, 0.25, 0.1792], ["Si", 0.25, 0.0, 0.1792], ["Si", 0.0, 0.75, 0.1792], ["Si", 0.25, 0.5, 0.1792], ["Si", 0.5, 0.25, 0.1792], ["Si", 0.75, 0.0, 0.1792], ["Si", 0.5, 0.75, 0.1792], ["Si", 0.75, 0.5, 0.1792], ["Si", 0.125, 0.125, 0.1344], ["Si", 0.375, 0.375, 0.1344], ["Si", 0.125, 0.625, 0.1344], ["Si", 0.375, 0.875, 0.1344], ["Si", 0.625, 0.125, 0.1344], ["Si", 0.875, 0.375, 0.1344], ["Si", 0.625, 0.625, 0.1344], ["Si", 0.875, 0.875, 0.1344], ["Si", 0.0005, 0.9962, 0.0919], ["Si", 0.2536, 0.2422, 0.09], ["Si", 0.9968, 0.504, 0.0897], ["Si", 0.2515, 0.7479, 0.0872], ["Si", 0.5045, 0.9945, 0.0883], ["Si", 0.7456, 0.2519, 0.0891], ["Si", 0.5019, 0.4982, 0.0877], ["Si", 0.7492, 0.7531, 0.089], ["Si", 0.1298, 0.3776, 0.0498], ["Si", 0.3802, 0.1161, 0.0435], ["Si", 0.1114, 0.8664, 0.0447], ["Si", 0.3801, 0.6248, 0.041], ["Si", 0.6267, 0.3735, 0.0397], ["Si", 0.8737, 0.1209, 0.05], ["Si", 0.6398, 0.887, 0.0404], ["Si", 0.8679, 0.6247, 0.0436], ["Si", 0.0107, 0.2392, 0.0117], ["Si", 0.1742, 0.0011, 0.9905], ["Si", 0.9693, 0.7642, 0.9977], ["Si", 0.2686, 0.4688, 0.0014], ["Si", 0.4774, 0.2576, 0.0], ["Si", 0.7906, 0.9993, 0.9932], ["Si", 0.5348, 0.7375, 0.0008], ["Si", 0.7314, 0.5221, 0.9959], ["Sm", 0.1761, 0.0512, 0.8149], ["Sm", 0.9708, 0.6486, 0.5197], ["O", 0.0109, 0.0055, 0.8606], ["Sm", 0.0079, 0.9824, 0.5597], ["O", 0.3126, 0.6888, 0.5856], ["O", 0.135, 0.3098, 0.8925], ["O", 0.6377, 0.0254, 0.6702], ["O", 0.9487, 0.3011, 0.9691], ["Ti", 0.8514, 0.9395, 0.6552], ["Ti", 0.3524, 0.5643, 0.7288], ["O", 0.3323, 0.0488, 0.7648], ["O", 0.4487, 0.4669, 0.4919], ["O", 0.8889, 0.3855, 0.584], ["O", 0.7924, 0.2572, 0.4962], ["O", 0.1639, 0.9494, 0.9408], ["O", 0.8929, 0.6902, 0.585], ["Sm", 0.3766, 0.9428, 0.9199], ["O", 0.459, 0.9552, 0.4929], ["O", 0.2113, 0.9946, 0.5745], ["O", 0.2913, 0.7703, 0.8949], ["Sm", 0.3089, 0.2624, 0.7439], ["O", 0.8708, 0.2934, 0.8845], ["O", 0.4116, 0.5276, 0.6742], ["Sm", 0.7944, 0.5375, 0.6258], ["Sm", 0.7082, 0.7483, 0.7239], ["O", 0.0139, 0.9083, 0.6401], ["O", 0.7829, 0.5638, 0.7029], ["O", 0.6267, 0.2462, 0.8526], ["O", 0.6698, 0.376, 0.6474], ["O", 0.1079, 0.6506, 0.6812], ["Sm", 0.5213, 0.4472, 0.8326], ["O", 0.7686, 0.7948, 0.6513], ["Sm", 0.4676, 0.315, 0.6339], ["O", 0.4917, 0.7895, 0.9526], ["Ti", 0.5534, 0.0387, 0.6187], ["Sm", 0.688, 0.288, 0.9234], ["O", 0.0181, 0.6921, 0.9544], ["O", 0.3035, 0.3803, 0.5959], ["O", 0.9622, 0.43, 0.7866], ["O", 0.9591, 0.3741, 0.6744], ["O", 0.8133, 0.9258, 0.7242], ["Sm", 0.4972, 0.1031, 0.8206], ["O", 0.1196, 0.6132, 0.4553], ["O", 0.0011, 0.0782, 0.4962], ["O", 0.1226, 0.2352, 0.7868], ["O", 0.0511, 0.0017, 0.7536], ["Sm", 0.8636, 0.6024, 0.8181], ["O", 0.4074, 0.0927, 0.643], ["Sm", 0.1494, 0.4229, 0.8242], ["O", 0.7148, 0.7711, 0.7993], ["Sm", 0.9905, 0.5299, 0.7212], ["O", 0.4828, 0.5235, 0.7622], ["O", 0.9538, 0.71, 0.7628], ["O", 0.5387, 0.6486, 0.8636], ["O", 0.7658, 0.25, 0.7373], ["Sm", 0.1921, 0.0523, 0.6416], ["O", 0.6228, 0.6228, 0.9836], ["O", 0.7842, 0.477, 0.9486], ["Sm", 0.0739, 0.7995, 0.8874], ["Sm", 0.9964, 0.1531, 0.9119], ["Sm", 0.9999, 0.2081, 0.7245], ["O", 0.3105, 0.7158, 0.7512], ["O", 0.7746, 0.0834, 0.9492], ["Sm", 0.4028, 0.6029, 0.9199], ["O", 0.8822, 0.8817, 0.9802], ["O", 0.0989, 0.1321, 0.9865], ["O", 0.2611, 0.8875, 0.6766], ["O", 0.6009, 0.1785, 0.5943], ["O", 0.8757, 0.7784, 0.8634], ["O", 0.0987, 0.534, 0.5692], ["O", 0.1652, 0.8322, 0.8162], ["O", 0.3185, 0.5397, 0.8506], ["O", 0.5206, 0.8848, 0.5921], ["O", 0.3032, 0.7095, 0.4925], ["Sm", 0.341, 0.2839, 0.9036], ["O", 0.092, 0.8027, 0.5398], ["Sm", 0.8015, 0.2241, 0.6192], ["O", 0.3617, 0.3527, 0.9866], ["O", 0.6206, 0.6238, 0.463], ["Sm", 0.9759, 0.2921, 0.5211], ["Sm", 0.3322, 0.8638, 0.5402], ["O", 0.22, 0.5089, 0.9527], ["Sm", 0.0992, 0.3624, 0.6192], ["O", 0.7894, 0.7647, 0.4985], ["Sm", 0.9021, 0.9069, 0.7984], ["Sm", 0.357, 0.7381, 0.8243], ["Sm", 0.6421, 0.4122, 0.7223], ["Sm", 0.1152, 0.7171, 0.6116], ["O", 0.1878, 0.2996, 0.4956], ["O", 0.0293, 0.566, 0.8649], ["O", 0.3255, 0.0967, 0.8738], ["Sm", 0.4672, 0.6958, 0.6339], ["O", 0.806, 0.9913, 0.5969], ["O", 0.5201, 0.7777, 0.6999], ["O", 0.4792, 0.288, 0.7067], ["O", 0.0255, 0.1803, 0.5925], ["O", 0.504, 0.1907, 0.9525], ["Ti", 0.7301, 0.0792, 0.7325], ["Sm", 0.6639, 0.8009, 0.8688], ["Sm", 0.1357, 0.8143, 0.7314], ["O", 0.79, 0.0772, 0.7927], ["O", 0.7101, 0.4577, 0.8006], ["Sm", 0.7168, 0.8003, 0.5716], ["O", 0.9582, 0.4644, 0.481], ["O", 0.6277, 0.6294, 0.5972], ["Sm", 0.2916, 0.5059, 0.5373], ["O", 0.3207, 0.0422, 0.9969], ["O", 0.6252, 0.1151, 0.4618], ["O", 0.2246, 0.4632, 0.7483], ["O", 0.3829, 0.2887, 0.8176], ["O", 0.496, 0.9159, 0.8559], ["Sm", 0.0077, 0.4781, 0.9299], ["O", 0.5032, 0.4169, 0.908], ["Sm", 0.4403, 0.9629, 0.7074], ["O", 0.8698, 0.1071, 0.6779], ["O", 0.1741, 0.2277, 0.684], ["O", 0.5788, 0.0497, 0.7549], ["Sm", 0.8098, 0.279, 0.8141]]}, "definitions": "The barrier for holes is the channel's valence edge less the insulator's, and that for electrons is the insulator's conduction edge less the channel's. By our own rule, the glass's valence edge passes over one filled level for every 20 anions, which in oxides usually puts it 0.2 to 0.7 eV under the highest, and with nitrogen can put it further. Its conduction edge passes over up to as many empty levels that are spread over fewer than ten atoms.", "run_times": ["r²SCAN and HSE06 on the channel's crystal in our DFT code (8 atoms): 26 s on 16 vCPUs (Intel Xeon).", "melt, quench and vibrations of the glass with PET-MAD, 6 runs (97 atoms): 1,879 to 2,250 s each on 4 vCPUs (AMD EPYC).", "r²SCAN relaxation of the glass in our DFT code, 6 runs (97 atoms): 173 to 703 s each on 16 vCPUs (AMD EPYC, Intel Xeon).", "levels of the glass in our DFT code, once with HSE06 and twice with dielectric-dependent PBE0, 6 runs (97 atoms): 333 to 604 s each on 16 vCPUs (AMD EPYC, Intel Xeon).", "melt and quench of the insulator on the channel with PET-MAD, 10 runs (206 atoms): 610 to 1,361 s each on 16 vCPUs (AMD EPYC, Intel Xeon).", "r²SCAN relaxation of the stack in our DFT code, 10 runs (206 atoms): 108 to 356 s each on 16 vCPUs (AMD EPYC, Intel Xeon)."]}